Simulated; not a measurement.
{"formula": "LaNbRu2", "space_group": "P4/mmm", "property": "optical response and colour of a metal", "method": {"name": "r²SCAN", "program": "dft", "known_error": "In our tests on 21 metals, its reflectance near 633 nm missed the measured one by 4 percentage points in the median, but by 19 to 28 in copper, TiN and AuAl₂, and in an earlier test by 38 in VN."}, "notes": ["The spectrum is that of independent particles, without local fields or spin–orbit coupling. The free electrons' damping isn't calculated, but taken as 0.1 eV. The transitions between bands are smeared by 0.1 eV, and their lifetimes, which would smooth peaks and dips, are left out.", "A reflectance is a flat surface's at normal incidence, and the colour is that of its mirror reflection in daylight. They and ε are means over polarisations. The film is free-standing and has that mean ε, and the sunlight is AM1.5G. The sphere is far smaller than the wavelength, and a value for a range is a mean over photon energy. The dip is the lowest clear local minimum from 390 to 750 nm, and its place is only rough.", "r²SCAN misplaces the f levels of La, so the transitions from or to them are unreliable.", "The lowest plasmon is taken as the first energy at which ε₁ rises through zero with an ε₂ under 2, or under 5 if that zero is sharp. The strongest peak of energy loss can lie far higher. Over 8 eV ε₁ often grazes zero, so the plasmon can be many eV wide, and another zero could have counted. Its energy hasn't been tested against measurement."], "values": {"unscreened_plasma_energy_of_free_electrons_eV": 5.09, "least_unscreened_plasma_energy_over_polarisations_eV": 4.5, "polarisation_of_plasmon_and_onset": "across c", "lowest_plasmon_eV": 11.71, "interband_onset_eV": null, "reflectance_percent": {"450 nm": 53, "550 nm": 57, "633 nm": 58, "650 nm": 60}, "permittivity_at_633_nm": {"ε1": 0.52, "ε2": 27}, "dip_in_reflectance": {"wavelength_nm": 440, "reflectance_percent": 52}, "interband_ε2": {"0.5 eV": 33, "0.75 eV": 46, "1 eV": 45, "1.25 eV": 35, "1.5 eV": 33, "2 eV": 26, "3 eV": 25, "5 eV": 12}, "colour_CIELAB": {"L*": 80, "a*": 0, "b*": 3, "C*": 3}, "sunlight_absorbed_by_an_opaque_piece_percent": 39, "daylight_through_a_10_nm_film_percent": 17, "width_of_hyperbolic_range_eV": 0.0, "absorption_of_a_small_sphere_in_water_um2_per_um3": {"400 to 700 nm": 10, "700 to 1350 nm": 3.7}, "mean_interband_ε2_from_800_to_2500_nm": 40}, "structure": {"cell": {"a": 3.191, "c": 7.375}, "sites": [["La", "1a", 0, 0, 0], ["Nb", "1b", 0, 0, 0.5], ["Ru", "2h", 0.5, 0.5, 0.3008]], "relaxed_in": "r²SCAN", "starting_structure": "a calculated one from the Alexandria database"}, "ground_state": {"method": "r²SCAN", "program": "dft", "energy_above_hull_meV_per_atom": 104, "magnetic_order": "none"}, "notes_on_the_results": {"notes": ["The free electrons' plasma energy is 5.09 eV (5.4 across c and 4.5 along c). The plasmon is given for light polarised across c, where the crystal conducts best. That polarisation's ε₁ first rises through zero at 0.89 eV, but with an ε₂ of 31 that is too damped to count as a plasmon. The lowest zero that is sharp, or has little loss, is the plasmon at 11.71 eV.", "Up to 8 eV, the mean ε₂ of the transitions between bands has a local peak of 47 at 0.7 eV. For light polarised across c, the ε₂ of the transitions between bands is already over 1 at 0.3 eV, the lowest energy that is looked at, so no onset is given. A clear window, in which it stays under 1 just above the plasmon, is looked for only where the plasmon lies under 5 eV.", "At 633 nm, by axis, ε is 3.1 + 29i across c and −4.6 + 21i along c.", "The absorption of a small sphere of it in water has no strong, clear peak between 0.5 and 5 eV, but rises to 40 μm² per μm³ by 5 eV. The sphere's plasmon needs ε₁ near −3.5 and a small ε₂.", "From 0.90 eV to 2.28 eV, ε₁ is negative for one polarisation and positive for another, and that is the widest of several such stretches. But to count as hyperbolic it has to be larger in size than ε₂ in both, and no such range is 0.05 eV wide. Within that stretch it comes nearest at 1.32 eV, where ε is 9.4 + 34i across c and −17 + 39i along c."]}, "run_times": {"this_property": ["r²SCAN single point with independent-particle optics (4 atoms, 768 k-points, 192-point k-mesh for the optics, 79 bands, k·p interpolation between the k-points): 32 s on 4 vCPUs (Intel Xeon)."]}}